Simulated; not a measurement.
{"formula": "LaCoIrO6", "space_group": "P312", "property": "refractive index and optical absorption", "method": {"name": "r²SCAN+U by independent particles, moved to HSE06's gap, without excitons, local fields, phonons or spin–orbit coupling", "program": "dft"}, "notes": ["Spin–orbit coupling, which is left out, may change the gap and this spectrum.", "The onsets share the error of HSE06's gap. In our one test on a magnet of a 4d or 5d metal HSE06's gap was about 2 eV wider than the measured one, and in 44 magnetic insulators of 3d metals it missed by 0.7 eV on average.", "The remaining notes are on the crystal's structure and ground state.", "The magnetic orders were compared without spin–orbit coupling, which is strong on Ir, and can change which is lowest.", "r²SCAN+U can choose the wrong magnetic order, or give one to a crystal that really has none."], "caution": "Some of these results are doubtful; see the notes after them.", "structure": {"cell": {"a": 5.053, "c": 5.208}, "sites": [["La", "1a", 0, 0, 0], ["Co", "1d", "1/3", "2/3", 0.5], ["Ir", "1f", "2/3", "1/3", 0.5], ["O", "6l", 0.0035, 0.3724, 0.7028]], "relaxed_in": "r²SCAN+U (U = 2.3 eV on Co)", "starting_structure": "a calculated one from the Alexandria database"}, "values": {"refractive_index_at_long_wavelengths": 2.59, "electronic_permittivity": 6.73, "refractive_index_at_589_nm": 3.42, "refractive_index_at_589_nm_by_polarisation": {"across c": 3.39, "along c": 3.49}, "birefringence_at_long_wavelengths": 0.127, "birefringence_at_589_nm": 0.203, "abbe_number": null, "onset_of_direct_absorption_at_1_per_μm_eV": 1.76, "onset_above_band_gap_eV": 0.07, "onset_of_direct_absorption_at_10_per_μm_eV": 2.12, "direct_absorption_at_589_nm_per_μm": 8.6, "efficiency_of_an_ideal_solar_cell_0.5_μm_thick_by_direct_absorption_percent": 26.1}, "ground_state": {"method": "r²SCAN+U", "program": "dft", "energy_above_hull_meV_per_atom": 8, "magnetic_order": "antiferromagnetic", "kind_of_order_is_decided_in_this_method": false}, "notes_on_the_results": {"notes": ["The shift to HSE06's gap, of 1.10 eV, is probably set by d or f levels. It would then be false for the other transitions, and this spectrum far from the real one.", "Every transition is moved up by 1.10 eV, which makes the least direct gap 1.73 eV, as in HSE06. The band gap in HSE06 is 1.69 eV, and without phonons nothing is absorbed between the two.", "The transition across r²SCAN+U's least direct gap is weak: its Kane energy 2|p|²/m is 0.02 eV, as a mean over polarisations (0.02 across c and 0.00 along c). No transition at that point up to 3.0 eV higher has a mean Kane energy of 1 eV.", "The polarisations' onsets lie close together: their spread, from where one reaches 1 per μm to where all do, is 0.08 eV.", "Up to 9 eV, the mean ε₂, smoothed, has 5 peaks, of which the lowest in energy and the most prominent are 6.1 at 2.4 eV, 6.8 at 2.8 eV, 4.6 at 4.2 eV and 6.7 at 7.5 eV.", "Light of 589 nm lies above the direct gap, so the index there is the real part of a complex one, which we haven't tested and which can change fast with the wavelength. The mean index doesn't rise from 656 nm to 486, where it is 3.10 and 2.96, so it has no Abbe number.", "Sunlight (AM1.5G) offers 22.9 mA/cm² above the band gap of 1.69 eV, of which a film 500 nm thick on a mirror, with no reflection at its front, absorbs 20.5. With only the radiative loss of a perfect absorber with that gap, a film's efficiency would be 26.1%. That is as uncertain as the absorption near the edge.", "The shift exceeds the gap that it corrects, so the strength of the absorption near the edge is uncertain. Where that absorption is strong, the index is uncertain too, even at long wavelengths. In a magnet one shift for all transitions is crude, and those within an ion's own shell, which colour many such crystals, are missing. Its magnetic order, with its orbitals, has less symmetry than the given structure, and so adds to any difference between polarisations. Domains, or warmth, would average that part out. If p, d or f levels of Ir form a band edge, spin–orbit coupling mixes them, which can brighten a weak or forbidden transition, though not one that parity forbids. r²SCAN+U misplaces the f levels of La, so the transitions from or to them are unreliable.", "The order of its spins splits polarisations that the given structure makes alike, so the spread of the onsets is unsure, and the birefringence may owe something to that order.", "HSE06 can hold up moments and open a false gap in a compound of a 4d or 5d metal that is really a metal, as many ruthenates and molybdates are.", "If this gap lies between the filled and the empty d levels of Co, HSE06 may overstate it, since in pyrite it sets such levels over 1 eV farther apart than GW does (Zhang and Jiang, 2021, Front. Chem. 9, 747972). The onsets would then be too high, and the index too low.", "The remaining notes are on the crystal's structure and ground state.", "The magnetic order is undecided, since the states that were compared may fill their orbitals differently.", "In its magnetic order, a distortion shifts atoms by up to 0.01 Å, which is averaged out in the structure that is given.", "The crystal has moments on Ir, which has no U, and in our tests on such compounds the gap in r²SCAN+U was typically a third of HSE06's."], "on_the_method": {"known_error": "In our test on pyrite, in which so large a shift was set by d levels, this method put the edge of absorption over 1 eV too high."}}, "run_times": {"this_property": ["HSE06 single point with band energies (36 atoms, 16 k-points, bands at 4 k-points, spin-polarised): 3.1 min on 16 vCPUs (AMD EPYC).", "r²SCAN+U single point with independent-particle optics, 2 runs (36 atoms, 128 k-points, spin-polarised): 13 min (1 k-point for the optics, 134 empty bands) and 2.3 h (190 empty bands) on 16 vCPUs (AMD EPYC).", "Together these used 42 vCPU-hours."]}}